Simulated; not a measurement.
{"formula": "Sr4SbBr5", "space_group": "Immm", "property": "refractive index and optical absorption", "method": {"name": "r²SCAN+rVV10 by independent particles, moved to HSE06's gap, without excitons, local fields, phonons or spin–orbit coupling", "program": "dft", "known_error": "In our tests on 54 crystals with direct gaps over 1.2 eV, it missed the refractive index measured below the gap by 3% on average, while Abbe numbers were about a quarter too high, and absorption near the edge was often only half the measured."}, "notes": ["If p, d or f levels of Sb form a band edge, spin–orbit coupling mixes them, which can shrink the spread between polarisations.", "The onsets share the error of HSE06's gap. In our tests on 150 semiconductors to which it gave 1 to 4 eV, HSE06 missed the measured gap by 0.3 eV on average, and was up to about 1 eV too narrow in ionic ones.", "The remaining notes are on the crystal's structure and ground state.", "The gap of a halide in r²SCAN+rVV10 is typically 25 to 35% too narrow, by our tests."], "caution": "Some of these results are doubtful; see the notes after them.", "structure": {"cell": {"a": 4.726, "b": 8.473, "c": 17.831}, "sites": [["Sr", "4g", 0, 0.2478, 0], ["Sr", "4i", 0, 0, 0.3149], ["Sb", "2c", 0.5, 0.5, 0], ["Br", "2b", 0, 0.5, 0.5], ["Br", "8l", 0, 0.2493, 0.1724]], "relaxed_in": "r²SCAN+rVV10", "starting_structure": "a calculated one from the Alexandria database"}, "values": {"refractive_index_at_long_wavelengths": 2.03, "electronic_permittivity": 4.12, "refractive_index_at_589_nm": 2.31, "refractive_index_at_589_nm_by_polarisation": {"along a": 2.62, "along b": 2.13, "along c": 2.15}, "birefringence_at_long_wavelengths": 0.068, "birefringence_at_589_nm": 0.492, "abbe_number": null, "onset_of_direct_absorption_at_1_per_μm_eV": 2.1, "onset_above_band_gap_eV": 0.02, "onset_of_direct_absorption_at_10_per_μm_eV": 3.33, "direct_absorption_at_589_nm_per_μm": 1.2, "efficiency_of_an_ideal_solar_cell_0.5_μm_thick_by_direct_absorption_percent": 20.2}, "ground_state": {"method": "r²SCAN+rVV10", "program": "dft", "energy_above_hull_meV_per_atom": 31, "magnetic_order": "none"}, "notes_on_the_results": {"notes": ["Every transition is moved up by 0.40 eV, which makes the least direct gap 2.07 eV, as in HSE06. That is also its band gap.", "The transition across r²SCAN+rVV10's least direct gap, at Γ, is allowed: its Kane energy 2|p|²/m is 1.50 eV, as a mean over polarisations (4.5 along a, 0.00 along b and 0.00 along c).", "Some polarisation reaches 1 per μm at 2.07 eV, and at 3.16 eV all of them do, a spread of 1.09 eV. By axis, it is first reached at 2.07 eV along a, 2.44 eV along b and 3.16 eV along c.", "Up to 9 eV, the mean ε₂, smoothed by 0.1 eV, has peaks of 0.78 at 2.3 eV, 3.6 at 4.0 eV and 4.6 at 8.2 eV.", "Light of 589 nm lies above the direct gap, so the index there is the real part of a complex one, which we haven't tested and which can change fast with the wavelength. The mean index doesn't rise from 656 nm to 486, where it is 2.17 and 2.17, so it has no Abbe number.", "Sunlight (AM1.5G) offers 13.0 mA/cm² above the band gap of 2.07 eV, of which a film 500 nm thick on a mirror, with no reflection at its front, absorbs 12.4. With only the radiative loss of a perfect absorber with that gap, a film's efficiency would be 20.2%.", "Spin–orbit coupling, which is left out, narrows the least direct gap by 0.08 eV, and may move the onsets by as much.", "The remaining notes are on the crystal's structure and ground state.", "The crystal's relaxation began in space group C2/m with 10 atoms in the primitive cell, and ended within 0.03 Å of the higher symmetry of space group Immm."]}, "run_times": {"this_property": ["HSE06 single point with band energies (10 atoms, 36 k-points, bands at 5 k-points): 33 s on 16 vCPUs (Intel Xeon).", "r²SCAN+rVV10 single point with independent-particle optics (10 atoms, 48 k-points, 126 bands, k·p interpolation between the k-points): 73 s on 4 vCPUs (Intel Xeon).", "r²SCAN+rVV10 single point with independent-particle optics (10 atoms, 48 k-points, 1 k-point for the optics, 41 empty bands): 42 s on 4 vCPUs (Intel Xeon).", "Together these used 16 vCPU-minutes."]}}